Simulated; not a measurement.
{"film": "amorphous In–Zn oxide (In:Zn = 2:1)", "defect": "one F in place of an O", "series": "F atoms in place of O in amorphous In–Zn oxide (In:Zn = 2:1), from site to site", "method": "Plane-wave PAW DFT in our DFT code, at the one k-point (¼, ¼, ¼) and at the film's own fixed lattice. r²SCAN found the structures, with the middle of a smooth cutoff at 330 eV in the searches and then at 540 eV. HSE06, DD-PBE0 and HISS are single points at those structures, at 510 eV. DD-PBE0 has 1/ε∞ = 0.246 of exact exchange, by the film's calculated ε∞, and HISS is a double range-separated hybrid. An even number of electrons was relaxed without spin, and then tested for a lower magnetic state in r²SCAN, but not in the hybrids. \"HSE06, relaxed\" is no single point, but has each structure converged again in HSE06. At each charge DFT relaxed starting structures about the site. Where a first round of those gave a form of the wanted sort, with an even number of electrons, a learned potential proposed more. The lowest form of that sort was taken, which needn't be the lowest in the cell. Where hops were searched, it then settled, step by step, into any lower minimum that it reaches with its charge kept, either over less than 0.2 eV or, if that minimum is no hop away, by a way no higher than its lowest hop. The film wasn't annealed about it. At +1 it's the ion F⁻ at the chosen O's site, or within 2.5 Å of it. At −1, r²SCAN searched for a form that traps two further electrons on metals, of which one lies within 4.2 Å of that site or of the ion. Where there is none, or the level (+1/−1) lies over the conduction edge, it's a shallow donor as far as this search shows, and any such trap is at most metastable. Its starts had the ion at or beside its site, so that form and level are for an ion that has had no time to diffuse away. Parting into a neutral vacancy and a distant ion is often lower, and is estimated apart, where both were calculated. That adds the vacancy's formation energy to that of the added ion that is its cell's lowest in r²SCAN, with no interaction or barrier. Charge 0 wasn't searched, since all three traps of one electron that we tested gave it to the band in a larger cell. A formation energy has the Fermi level at the same method's conduction edge, counts F from ½F₂ and O from ½O₂ at rest, and has Kumagai and Oba's correction for a charge's images. A level (q/q′) is the Fermi level at which those charges' lowest forms tie. Unless they say otherwise, levels are counted from the same method's conduction edge in the perfect cell, with its atoms at rest, so a positive one is in the band. The valence edge is that cell's highest filled level, and a level under it means that the holes would rather be in the band. Two charges' forms may lie at different places, and what is calculated from both then includes the energy of that move. The edges are from a 2×2×2 mesh through Γ. Electrons that spread over more than a quarter of the atoms are the band's, and give no value. Atoms' charges and spins, lengths and harmonic wavenumbers are r²SCAN's, the last with all but the defect's own atoms held. A free energy adds the ideal gases, those atoms' modes and an O₂'s spin states, less the chosen O's three modes for each O of the film that those atoms include or replace, and no other change in the film's vibrations or edges. To see whether the glass itself had relaxed, each of r²SCAN's forms was undone and relaxed, which can miss a gain. A form one hop away wasn't, and may include one. It's the end of a hop that was recorded, and others may end lower. In, Ga and Zn count as bonded to O, F or N within 2.65, 2.35 and 2.5 Å, and to Cl within 0.35 more. Two anions are bonded within 2.1 Å, or 2.3 with Cl. A metal's count of O leaves out an added O₂. Its bond to O is broken or made if it passes that length by 0.15 Å on both sides. Coordinates are in Å from the middle of the defect's anions, or from the O that has most of a lone hole, as are a form's distances to the chosen site and to other forms. The film's change leaves out any atom that is added or taken out, with its bonds.", "film's_making": "The film is modelled by 8 cubic, periodic and stoichiometric cells of 168 atoms, with no surface and no hydrogen of their own. A learned potential cooled each from a melt, at 30 K/ps from 1,900 to 700 K, at no pressure. Most compositions were cooled more slowly, but those like this one then tend to crystallise. r²SCAN relaxed the cells to zero pressure, though a cube keeps a shear stress of about 1 GPa, and aged them: it put a vacancy (neutral, and +2) or a proton at each O, or a hydride beside each metal atom, relaxed, undid that and relaxed again, and kept any form that was over 0.04 eV lower with no O–O or metal–metal bond. A wider search can still find lower ones. A sputtered or ALD film isn't made so, and its structure may differ.", "known_errors": "At 30 sites of ten such defects in three compositions, r²SCAN's search was repeated with up to twice the starts and other random shakes. Of their 55 forms, 51 kept their energy within 0.05 eV. The other four differed by 0.3 to 0.5 eV (20 to 35% of r²SCAN's mean gap), two each way, so a search can miss a lower form. The two that fell were among the five traps beside F or Cl, so the level (+1/−1) may well be too high, there by 0.15 eV. In cells four times as large, relaxed again in r²SCAN at the lower cutoff and with no new search, 55 formation energies moved by 0.13 eV, and 39 levels by 0.12 (root mean squares; both about 9% of that gap). Those of charged added O, of two holes and of two trapped electrons moved by up to 0.5. At the same structures, 16 r²SCAN levels differed in VASP by 0.04 eV, and 47 formation energies by 0.08 (root mean squares; 3 and 6% of that gap). From each method's conduction edge, 27 two-electron levels of added O, and of N, F or Cl in an O's place, lay on average 0.60 eV higher in r²SCAN than in the RPA with G₀W₀'s edge, and 0.42 higher in HSE06 (20 and 14% of G₀W₀'s gap). DD-PBE0's and HISS's differed from the RPA's by 2 and 4% of it (root mean squares).", "lab_check": "No energy or level of this defect in an amorphous film was compared with a measurement, so those and their trends with composition are unchecked. In crystals, the enthalpies of making ZnF₂ and GaF₃ from their metals' oxides and F₂, with O₂ given off, were compared with measured ones, at 298 K and with r²SCAN's harmonic modes. HSE06's were 2.5% off (0.05 eV for each F; a root mean square), within our bar of 0.2 eV, r²SCAN's and DD-PBE0's 3%, and HISS's 6%. In crystalline In₂O₃ and ZnO, r²SCAN's search found no form that traps further electrons. That agrees with measured films of In₂O₃ and (Mg,Zn)O, in which F is a shallow donor, though most of their F gives no carrier. HSE06's gap of amorphous InGaZnO₄ is 21% under measured ones, and DD-PBE0's and HISS's are 8 to 9% over.", "cell": {"atoms": "In48 Zn24 O96", "side_Å": 13.05, "film's_density_g/cm³": 6.48}, "site": "cell 1, site 108 (In2Zn2), an O that was chosen at random, apart from its cell's others", "that_O_in_the_perfect_film": {"its_metals_(and_how_many_O_each_has)": "Zn at 1.96 Å (4 O), Zn at 2.04 Å (4 O), In at 2.13 Å (5 O), In at 2.20 Å (5 O)", "Bader_charge_e": -1.29, "electron's_potential_energy_over_the_mean_at_O_eV": -0.21, "atoms_within_3.5_Å_of_it_xyz": "O 0.00 0.00 0.00; Zn -1.69 0.99 -0.06; Zn 0.09 -1.12 1.71; In 0.52 -1.32 -1.59; In 1.81 1.24 -0.12; O 2.39 -0.48 -1.22; O 1.07 2.38 1.41; O 1.74 -2.12 1.34; O -1.11 2.60 -1.20; O -1.57 -2.16 1.53; O -1.57 2.23 1.48; O -1.32 -2.38 -1.58; O -3.15 -0.24 0.36; Zn -2.62 -2.03 -0.23; Zn -0.31 1.66 2.89; O -0.44 -0.22 3.35; Zn -0.36 3.44 0.49"}, "cell's_gap_eV": {"r²SCAN": 0.94, "HSE06": 1.98, "DD-PBE0": 2.62, "HISS": 2.84, "HSE06, relaxed": 2.05}, "calculated_static_permittivity_in_the_correction": 14.2, "charges": [{"charge": "+1", "starting_structures": "25", "it_is": "a fluoride ion", "its_anions": [{"atom": "F", "its_metals_(and_how_many_O_each_has)": "Zn at 2.13 Å (4 O), In at 2.22 Å (4 O), Zn at 2.36 Å (3 O), In at 2.47 Å (4 O)", "Bader_charge_e": -0.81}], "from_the_chosen_site_Å": 0.16, "film's_change": {"furthest_move": "O by 0.41 Å", "bonds_broken": "1 Zn–O", "bonds_made": "1 Zn–O"}, "atoms_within_3.5_Å_xyz": "F 0.00 0.00 0.00; Zn -1.81 1.10 -0.18; In 0.68 -1.36 -1.62; Zn 0.27 -1.27 1.98; In 2.06 1.36 -0.10; O 2.41 -0.41 -1.09; O 1.19 2.29 1.46; O -1.46 2.17 1.49; O -1.16 -2.34 -1.53; O -1.38 -2.17 1.59; O -0.92 2.64 -1.15; O -3.04 -0.29 0.47; O 1.88 -2.10 1.39; Zn -2.46 -2.04 -0.17; Zn -0.21 1.63 2.93; Zn -0.22 3.41 0.55; O -0.28 -0.23 3.47", "its_own_atoms'_wavenumbers_cm⁻¹": [346, 225, 176], "formation_energy_eV": {"r²SCAN": -1.4, "HSE06": -1.25, "DD-PBE0": -0.96, "HISS": -0.91, "HSE06, relaxed": -1.2}, "of_which_the_images'_correction_in_r²SCAN_eV": 0.09, "to_add_for_a_free_energy_eV": {"against": "1 bar of F₂ and 0.2 bar of O₂", "100 °C": -0.08, "250 °C": -0.12, "400 °C": -0.15}}, {"charge": "−1", "starting_structures": "28, of which 28 shared their charge with a band, or had no bond to hold it", "no_form": "r²SCAN found none here, and the hybrids weren't tried."}], "levels_from_the_conduction_edge_eV": "None was found: in r²SCAN no form kept further electrons at the defect, so there it's probably a shallow donor.", "formation_energy_of_this_site's_bare_vacancy,_before_any_settling_elsewhere,_by_charge_eV": {"+2": {"r²SCAN": 2.49, "HSE06": 2.67, "DD-PBE0": 3.26, "HISS": 3.74}, "0": {"r²SCAN": 3.58, "HSE06": 3.3, "DD-PBE0": 3.32, "HISS": 3.7, "HSE06, relaxed": 3.31}}, "energy_of_filling_it_from_½F₂,_with_electrons_at_the_conduction_edge_eV": {"from charge 0 to +1": {"r²SCAN": -4.97, "HSE06": -4.55, "DD-PBE0": -4.28, "HISS": -4.61, "HSE06, relaxed": -4.51}, "from charge +2 to +1": {"r²SCAN": -3.88, "HSE06": -3.92, "DD-PBE0": -4.21, "HISS": -4.65}}, "if_it_parts_into_that_vacancy_and_a_distant_ion": {"added_ions_compared_in_this_cell": 2, "formation_energy_of_the_lowest_at_−1_eV": {"r²SCAN": -3.09, "HSE06": -2.9, "DD-PBE0": -3.21, "HISS": -3.5, "HSE06, relaxed": -2.94}, "its_sum_with_the_neutral_vacancy's_eV": {"r²SCAN": 0.49, "HSE06": 0.4, "DD-PBE0": 0.11, "HISS": 0.2, "HSE06, relaxed": 0.36}, "level_(+1/−1)_with_that_sum,_from_the_conduction_edge_eV": {"r²SCAN": 0.94, "HSE06": 0.82, "DD-PBE0": 0.53, "HISS": 0.56, "HSE06, relaxed": 0.78}}, "repeats": [{"method": "r²SCAN in VASP 6.6.1, with its usual PAW potentials (In_d, Ga_d, Zn, O and F), at 600 eV and at the same k-point and structures. Where a filled level lies within 0.5 eV of the conduction edge, the lower of a singlet and a triplet is taken. A charged cell's PBEsol start warns of BRMIX, as it begins from neutral atoms. The gases, the alignment, the gap and the edge are VASP's own, the last two from a run at Γ alone.", "cell's_gap_eV": 0.92, "formation_energy_by_charge_eV": {"+1": -1.31}}], "note_on_the_runs": "A run of rough relaxations has up to four, with the time of all and the steps of the longest.", "run_times": ["rough r²SCAN relaxations of a search, in our DFT code, 18 runs (168 atoms): 58 to 1,310 s each on 4 vCPUs (AMD EPYC, Intel Xeon).", "relaxations with a learned potential, and not DFT (168 atoms): 6 s on one shared H100.", "r²SCAN relaxation and single point, in our DFT code, 2 runs (168 atoms): 217 to 376 s each on 8 vCPUs (AMD EPYC, Intel Xeon).", "single points in HSE06, DD-PBE0, HISS, with the search for lower states, in our DFT code (168 atoms): 94 s on one H100.", "HSE06 relaxation and single point, in our DFT code (168 atoms): 43 s on one H100.", "r²SCAN force constants by finite differences, in our DFT code, 2 runs (168 atoms): 168 to 362 s each on 8 vCPUs (AMD EPYC, Intel Xeon).", "the molecule F₂ in each method, with its modes, in our DFT code (2 atoms): 208 s on 8 vCPUs (AMD EPYC 9755).", "the molecule O₂ in each method, in our DFT code (2 atoms): 246 s on 8 vCPUs (AMD EPYC).", "single points in HSE06, DD-PBE0, HISS, with the search for lower states, in our DFT code (168 atoms): 57 s on one H200.", "HSE06 relaxation and single point, in our DFT code (168 atoms): 25 s on one H200.", "single points in r²SCAN, HSE06, DD-PBE0, HISS, with the search for lower states, in our DFT code (168 atoms): 126 s on one H200.", "single points in HSE06, with the search for lower states, in our DFT code (168 atoms): 40 s on one H200."]}